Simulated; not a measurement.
{"formula": "Ba5Ga4", "space_group": "C2/m", "property": "relaxed structure and formation energy", "method": {"name": "r²SCAN", "program": "dft", "known_error": "On alloys and other crystals with few anions or none in our tests, it missed measured formation enthalpies by 0.05 eV per atom and volumes by 1.5% on average. Its competing phases and elements may have used any of our builds. Put on one zero, their energies agreed within 0.13 meV per atom in nine of ten, but about one magnetic run in fifty ended in another state."}, "notes": ["The hull is built from a list of measured and predicted phases of these elements, in the same method. Most of those were relaxed by a learned potential and then loosely by DFT, which in a few left the potential's cell as it was.", "The states at the Fermi level are averaged over about 0.1 eV.", "A label such as Ba1 counts that element's sites, in the structure's order.", "The formation energy is relative to bcc Ba and α-Ga.", "Our list of phases has no other structure of this formula, so none was compared."], "caution": "Some of these results are doubtful; see the notes after them.", "values": {"formation_energy_eV_per_atom": -0.419, "energy_above_hull_meV_per_atom": 26, "cohesive_energy_eV_per_atom": 2.81, "band_gap_eV": 0.0, "states_at_fermi_level_per_eV_per_atom": 0.51, "unenhanced_sommerfeld_coefficient_mJ_per_K2_per_mol_of_atoms": 1.21, "density_g_per_cm3": 5.06, "volume_Å3_per_atom": 35.18, "magnetic_order": "ferromagnetic", "kind_of_order_is_decided_in_this_method": false, "net_moment_μB_per_formula_unit": 0.65, "dimensions_of_bonding": 3, "is_polar": false, "nearest_neighbours_Å": {"Ga–Ga": 2.48, "Ba–Ga": 3.37}, "neighbours": {"Ba1": "6 Ga (2 at 3.69 and 4 at 3.77 Å) and 8 Ba (2 at 3.89, 4 at 3.91 and 2 at 4.26 Å)", "Ba2": "7 Ga (3 at 3.37 to 3.40 and 4 at 3.96 to 4.20 Å) and 7 Ba at 3.98 to 4.26 Å", "Ba3": "7 Ga at 3.39 to 4.06 Å and 6 Ba at 3.89 to 4.11 Å", "Ga1": "1 Ga at 2.49 Å and 7 Ba at 3.39 to 3.77 Å", "Ga2": "2 Ga at 2.48 and 2.49 Å (172° apart) and 9 Ba (3 at 3.37 to 3.40 and 6 at 3.89 to 4.17 Å)"}, "lowest_mixture_of_other_formulas": [{"formula": "Ba8Ga7", "space_group": "P2_13", "share_of_atoms": 0.952, "formation_energy_eV_per_atom": -0.468, "structure_is_from": "the Materials Project"}, {"formula": "Ba", "share_of_atoms": 0.048}], "energy_above_that_mixture_meV_per_atom": 26}, "structure": {"cell": {"a": 10.054, "b": 5.892, "c": 11.202, "beta": 107.37}, "sites": [["Ba", "2a", 0, 0, 0], ["Ba", "4i", 0.1379, 0, 0.3984], ["Ba", "4i", 0.2728, 0, 0.8166], ["Ga", "4i", 0.3805, 0, 0.1512], ["Ga", "4i", 0.4714, 0, 0.3842]], "relaxed_in": "r²SCAN", "before_relaxation": {"source": "a calculated one from the Alexandria database", "space_group": "C2/m", "cell": {"a": 10.413, "b": 5.786, "c": 11.307, "beta": 107.8}, "sites": [["Ba", "2a", 0, 0, 0], ["Ba", "4i", 0.1233, 0, 0.3994], ["Ba", "4i", 0.2698, 0, 0.8151], ["Ga", "4i", 0.389, 0, 0.1461], ["Ga", "4i", 0.4414, 0, 0.3824]]}}, "notes_on_the_results": {"notes": ["DFT reaches this structure both by itself and after a learned potential has taken the relaxation's first steps. No distortion of lower symmetry was looked for, except any that an order of spins or orbitals brings, so the crystal may be unstable against one.", "The magnetic order is undecided, since no order with opposed spins was tried. DFT often gives a metal weak moments that the real one lacks, so this one's may not be real."]}, "run_times": {"relaxation_and_ground_state": ["The learned potential PET-MAD, first guess at the structure, which DFT may not use (9 atoms): 12 s on 4 vCPUs (Intel Xeon).", "r²SCAN single point, 3 runs (9 atoms): from 11 s (108 k-points, light settings) to 29 s (50 k-points, spin-polarised) on 4 vCPUs (AMD EPYC), summing to 61 s.", "r²SCAN single point, 2 runs (9 atoms, 108 k-points, spin-polarised, light settings): 9 s each on 16 vCPUs (AMD EPYC).", "r²SCAN relaxation, 8 runs (9 atoms): from 14 s (144 k-points, spin-polarised, 2 steps) to 78 s (144 k-points, spin-polarised, 9 steps) on 16 vCPUs (AMD EPYC), summing to 4.4 min.", "r²SCAN single point with band energies (9 atoms, 288 k-points, bands at 219 k-points, spin-polarised): 52 s on 16 vCPUs (AMD EPYC).", "Together these used 94 vCPU-minutes."]}}